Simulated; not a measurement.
{"formula": "NbNi3Si2", "space_group": "C2/m", "property": "optical response and colour of a metal", "method": {"name": "r²SCAN", "program": "dft", "known_error": "In our tests on 21 metals, its reflectance near 633 nm missed the measured one by 4 percentage points in the median, but by 19 to 28 in copper, TiN and AuAl₂, and in an earlier test by 38 in VN."}, "notes": ["The spectrum is that of independent particles, without local fields or spin–orbit coupling. The free electrons' damping isn't calculated, but taken as 0.1 eV. The transitions between bands are smeared by 0.1 eV, and their lifetimes, which would smooth peaks and dips, are left out.", "A reflectance is a flat surface's at normal incidence, and the colour is that of its mirror reflection in daylight. They and ε are means over polarisations. The film is free-standing and has that mean ε, and the sunlight is AM1.5G. The sphere is far smaller than the wavelength, and a value for a range is a mean over photon energy.", "The lowest plasmon is taken as the first energy at which ε₁ rises through zero with an ε₂ under 2, or under 5 if that zero is sharp. The strongest peak of energy loss can lie far higher. Over 8 eV ε₁ often grazes zero, so the plasmon can be many eV wide, and another zero could have counted. Its energy hasn't been tested against measurement."], "structure": {"cell": {"a": 14.786, "b": 3.6, "c": 8.818, "beta": 108.13}, "sites": [["Nb", "2a", 0, 0, 0], ["Nb", "4i", 0.1505, 0, 0.6958], ["Ni", "2d", 0, 0.5, 0.5], ["Ni", "4i", 0.0398, 0, 0.3418], ["Ni", "4i", 0.2147, 0, 0.3945], ["Ni", "4i", 0.3175, 0, 0.0298], ["Ni", "4i", 0.3784, 0, 0.7984], ["Si", "4i", 0.1976, 0, 0.1341], ["Si", "4i", 0.3615, 0, 0.5402], ["Si", "4i", 0.4622, 0, 0.2083]], "relaxed_in": "r²SCAN", "starting_structure": "a calculated one from the Alexandria database"}, "values": {"unscreened_plasma_energy_of_free_electrons_eV": 1.93, "least_unscreened_plasma_energy_over_polarisations_eV": 1.7, "polarisation_of_plasmon_and_onset": "in the direction in which the crystal conducts best", "lowest_plasmon_eV": 20.16, "interband_onset_eV": null, "reflectance_percent": {"450 nm": 49, "550 nm": 50, "633 nm": 51, "650 nm": 52}, "permittivity_at_633_nm": {"ε1": 4.5, "ε2": 21}, "interband_ε2": {"0.5 eV": 67, "0.75 eV": 43, "1 eV": 33, "1.25 eV": 26, "1.5 eV": 23, "2 eV": 20, "3 eV": 15, "5 eV": 10}, "colour_CIELAB": {"L*": 76, "a*": 0, "b*": 1, "C*": 1}, "sunlight_absorbed_by_an_opaque_piece_percent": 47, "daylight_through_a_10_nm_film_percent": 23, "width_of_hyperbolic_range_eV": 0.0, "absorption_of_a_small_sphere_in_water_um2_per_um3": {"400 to 700 nm": 13, "700 to 1350 nm": 5.0}, "mean_interband_ε2_from_800_to_2500_nm": 36}, "ground_state": {"method": "r²SCAN", "program": "dft", "energy_above_hull_meV_per_atom": 86, "magnetic_order": "none"}, "notes_on_the_results": {"notes": ["The free electrons' plasma energy is 1.93 eV (2.1 at 45° from c, 2.0 along b and 1.7 at 27° from a). The plasmon is given for light polarised in the direction in which the crystal conducts best. That polarisation's ε₁ first rises through zero at 1.10 eV, but with an ε₂ of 27 that is too damped to count as a plasmon. The lowest zero that is sharp, or has little loss, is the plasmon at 20.16 eV.", "For light polarised in the direction in which the crystal conducts best, the ε₂ of the transitions between bands is already over 1 at 0.3 eV, the lowest energy that is looked at, so no onset is given. A clear window, in which it stays under 1 just above the plasmon, is looked for only where the plasmon lies under 5 eV.", "At 633 nm, depending on the polarisation, the reflectance runs from 50 to 52%, a contrast of 3 points by the unrounded values.", "The absorption of a small sphere of it in water has no strong, clear peak between 0.5 and 5 eV, but rises to 49 μm² per μm³ by 5 eV. The sphere's plasmon needs ε₁ near −3.5 and a small ε₂.", "From 6.22 eV to 7.52 eV, ε₁ is negative for one polarisation and positive for another, and that is the widest of several such stretches. But to count as hyperbolic it has to be larger in size than ε₂ in both, and no such range is 0.05 eV wide. Within that stretch it comes nearest at 7.32 eV, where ε is −1.3 + 7.7i at 30° from c and 0.43 + 7.1i at 48° from a."]}, "run_times": {"this_property": ["r²SCAN single point with independent-particle optics (18 atoms, 288 k-points, 246 bands, k·p interpolation between the k-points): 1.8 min on 16 vCPUs (Intel Xeon)."]}}